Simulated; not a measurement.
{"formula": "LiHoS2", "space_group": "R-3m", "property": "relaxed structure and formation energy", "method": {"name": "r²SCAN", "program": "our DFT code", "known_error": "On compounds of trivalent lanthanides with 4f in the core in our tests, it missed measured volumes by 1.5% and five formation enthalpies by 0.1 eV per atom on average. Its competing phases and elements may have used one too. Put on one zero, their energies agreed within 0.13 meV per atom in nine of ten, but about one magnetic run in fifty ended in another state."}, "notes": ["A learned potential took the relaxation's first steps, and DFT finished it. No distortion of lower symmetry was looked for, except any that an order of spins or orbitals brings, so the crystal may be unstable against one.", "The hull is built from a list of measured and predicted phases of these elements, in the same method. Most of those were relaxed by a learned potential and then loosely by DFT, which in a few left the potential's cell as it was.", "Ho is calculated as trivalent, with its 4f electrons held in the core, so their moment and levels are left out. Its PAW file is pslibrary's, regenerated with an added f projector that was set by agreement with VASP.", "The gap in r²SCAN is usually too narrow, but the 4f levels that are left out, above all Pr's and Tb's, can really lie inside a wide gap, and make the real one narrower still."], "structure": {"cell": {"a": 3.883, "c": 18.489}, "sites": [["Li", "3a", 0, 0, 0], ["Ho", "3b", 0, 0, 0.5], ["S", "6c", 0, 0, 0.2495]], "relaxed_in": "r²SCAN", "before_relaxation": {"source": "a calculated one from the Materials Project", "space_group": "R-3m", "cell": {"a": 3.88, "c": 18.403}, "sites": [["Li", "3a", 0, 0, 0], ["Ho", "3b", 0, 0, 0.5], ["S", "6c", 0, 0, 0.2499]]}}, "values": {"formation_energy_eV_per_atom": -2.127, "energy_above_hull_meV_per_atom": 0, "band_gap_eV": 2.37, "gap_is_direct": false, "least_direct_gap_eV": 3.41, "density_g_per_cm3": 4.87, "volume_Å3_per_atom": 20.12, "magnetic_order_without_4f_moments": "none", "dimensions_of_bonding": 3, "is_polar": false, "nearest_neighbours_Å": {"Ho–S": 2.72, "Li–S": 2.73}, "neighbours": {"Li": "6 S at 2.73 Å [LiS₆ octahedron]", "Ho": "6 S at 2.72 Å [HoS₆ octahedron]", "S": "3 Ho at 2.72 Å and 3 Li at 2.73 Å"}, "shortest_distances_of_other_pairs_Å": {"Li–Ho": 3.81, "Li–Li": 3.88, "Ho–Ho": 3.88}, "lowest_mixture_of_other_formulas": [{"formula": "Ho2S3", "space_group": "Ia-3", "share_of_atoms": 0.625, "formation_energy_eV_per_atom": -2.403, "structure_is_by_analogy": true}, {"formula": "Li2S", "space_group": "Fm-3m", "share_of_atoms": 0.375, "formation_energy_eV_per_atom": -1.511, "structure_is_from": "the Materials Project"}], "energy_above_that_mixture_meV_per_atom": -59}, "notes_on_the_results": {"notes": ["The formation energy is relative to bcc Li, hcp Ho (with weak ferromagnetic 5d moments in r²SCAN; another order or stacking of that metal may lie slightly lower) and orthorhombic S₈.", "Only estimates put some other structures of this formula higher, so one may still be lower. They rest partly on a stored DFT result in VASP's r²SCAN+rVV10, shifted by a fit to the scale of our DFT code's r²SCAN, and partly on a structure that a learned potential relaxed, and DFT didn't. The nearest are in space groups I4_1/amd and P6_3/mmc, and are estimated to lie about 5 and 55 meV per atom higher.", "The relaxed crystal is itself among the listed phases, one from the Materials Project, and the Materials Project or the COD lists a sample in its space group.", "Formation energies here have false steps from one lanthanide to the next. The energy above the hull mostly cancels these steps. These calculations overstate the lanthanides' contraction. In our r²SCAN tests against measured cells, insulators' volumes were typically 2% too large with Pr or Nd and 1 to 2% too small with Dy to Tm, against 0.5% too large with Y, La or Lu.", "No moments survive from a start with parallel spins.", "The band gap is indirect, from a point near k = (0.04, 0.03, 0) to the zone-boundary point k = (0, 0.5, 1). The least direct gap lies at the zone-boundary point k = (0, 0.5, 1). Here k is in the reciprocal axes of the conventional cell."]}, "run_times": {"relaxation_and_ground_state": ["The learned potential PET-OMat, first guess at the structure, which DFT may not use (4 atoms): 7 s on 4 vCPUs (Intel Xeon).", "Our DFT code, r²SCAN single point, 2 runs (4 atoms): 4 s (108 k-points, spin-polarised) and 5 s (500 k-points) on 4 vCPUs (AMD EPYC).", "Our DFT code, r²SCAN relaxation (4 atoms, 108 k-points, 6 steps): 7 s on 4 vCPUs (AMD EPYC).", "Our DFT code, r²SCAN single point with band energies, 4 runs (4 atoms, 108 k-points): from 5 s (bands at 8 k-points) to 6 s (bands at 98 k-points) on 4 vCPUs (AMD EPYC), summing to 21 s.", "Together these used 2.9 vCPU-minutes."]}}